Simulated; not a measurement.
{"formula": "Ce8Sb2S15", "space_group": "I4_1cd", "property": "a calculation that gave no result", "of": "relaxed structure and ground state", "method": {"name": "r²SCAN+D4", "program": "dft", "in_general": "The crystal is relaxed with density functional theory in a plane-wave PAW code, using r²SCAN+D4, with spin. That is r²SCAN, a meta-GGA functional, with the D4 correction for dispersion forces. DFT starts from a learned potential's guess (PET-MAD or PET-OMat) where that lies near the starting structure, and from the starting structure too where the guess goes far. A few collinear magnetic orders are tried wherever a moment survives, and the relaxation keeps the starting symmetry unless such an order lowers it. All this is at 0 K, for perfectly ordered crystals, without zero-point energy, spin–orbit coupling or a Hubbard U. D4 adds an attraction between pairs of atoms, whose strength goes by their elements, their numbers of neighbours and their estimated charges, and a term for triples. For many elements the pairs' strength can change abruptly with the number of neighbours, which put steps of up to 40 meV per atom in the energies of their measured crystals as we scaled the cells. Such steps turned up with Be, Na, Mg, K, Ca, Cr, Mn, Fe, Co, Ni, Rb, Sr, Tc, Ru, Pd, In, Sn, Cs, Ba, Eu, Re, Os, Tl and Pb, though seldom with some of them. Smaller ones, of up to about 7 meV per atom, also turned up with some of the other elements, most often Mo and W."}, "notes": ["Its times may leave out other runs that it had begun."], "structure": {"relaxed_in": null, "starting_structure": "a measured one from the Crystallography Open Database", "before_relaxation": {"space_group": "I4_1cd", "cell": {"a": 15.787, "c": 19.799}, "sites": [["Ce", "16b", 0.0189, 0.1498, 0], ["Ce", "16b", 0.0196, 0.3455, 0.8804], ["Ce", "16b", 0.1383, 0.2067, 0.248], ["Ce", "16b", 0.1424, 0.3506, 0.0671], ["Sb", "16b", 0.1028, 0.2844, 0.6651], ["S", "8a", 0, 0, 0.0689], ["S", "16b", 0.0235, 0.1714, 0.3612], ["S", "16b", 0.0267, 0.3267, 0.5164], ["S", "16b", 0.0367, 0.3487, 0.1914], ["S", "16b", 0.038, 0.1475, 0.6945], ["S", "16b", 0.1569, 0.1666, 0.1011], ["S", "16b", 0.1589, 0.2464, 0.9411], ["S", "16b", 0.1606, 0.3267, 0.7778]]}}, "notes_on_the_results": {"notes": ["It was stopped before it finished."]}, "run_times": {"this_calculation": ["The learned potential PET-MAD, first guess at the structure, which DFT may not use (100 atoms): 19 s on 4 vCPUs (AMD EPYC).", "r²SCAN+D4 single point, with its SCF unconverged, 130 runs (100 atoms, spin-polarised): from 15 min (2×2×2 k-mesh, light settings) to 6.2 h (32 k-points) on 16 vCPUs, summing to 135 h.", "r²SCAN+D4 single point, 22 runs (100 atoms, spin-polarised): from 45 min to 3.2 h (both of those: 2×2×2 k-mesh, light settings) on 32 vCPUs, summing to 49 h.", "r²SCAN+D4 single point (100 atoms, 2×2×2 k-mesh, light settings): 12 min on 16 vCPUs (Intel Xeon).", "r²SCAN+D4 relaxation, with its SCF unconverged (100 atoms, 2×2×2 k-mesh, spin-polarised): 17 min on 16 vCPUs (AMD EPYC).", "r²SCAN+D4 relaxation (100 atoms, 2×2×2 k-mesh, spin-polarised, 8 steps): 3.6 h on 32 vCPUs (AMD EPYC).", "r²SCAN+D4 single point, out of memory, 44 runs (100 atoms, spin-polarised): from 2 s to 5 s (both of those: 2×2×2 k-mesh, light settings) on 32 vCPUs, summing to 1.9 min.", "Together these used 3840 vCPU-hours."]}}